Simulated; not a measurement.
{"material": "amorphous SiO₂/largely crystalline HfO₂ with an oxide layer of Sr, at 3.6×10¹⁴ cations/cm²", "family": "thinner and thicker dipole layers between amorphous silica and largely crystalline hafnia", "design": {"dopant": "Sr", "codopant": null, "share": 50, "cations": 4}, "added_cations_1e14_per_cm2": {"Sr": 3.63}, "method": "Learned potentials made this structure. NEP89 quenched the two films, and PET-MAD relaxed them, and then, with every mass set to 25 u, melted the middle of the stack at 5000 K, held it at 3200 K for 4.5 ps, cooled it to 1400 K in 9 ps and then to 100 K, and relaxed it. r²SCAN at 500 eV (PAW, Γ point, dipole correction) then relaxed it for up to 12 steps, towards 0.12 eV/Å. Atoms tagged 0 stayed where the potentials put them, and those tagged 2 moved as one body. The undoped stacks' and crystalline oxides' values were calculated beforehand in the DFT code, with the same PAW files. A threshold shift is the vacuum step of a blank, which is the same stack with a layer of HfO₂, less this stack's. The blank's layer has as many cations as this one. What HSE06 adds to the blank is taken from a blank with eight. No cell was tested for whether bonds still join the silica to the hafnia.", "check_against_measurements": "At this dose the method failed its check. With La, Al and Y, mean shifts from the blank were 0.165 V off, where predicting no shift gives 0.166, though the three came out in the measured order. From the stack with no layer, which wasn't the check's zero, they were 0.05 V off. The measured values were interpolated or scaled from other doses, and the other elements and quantities are unchecked at this one. Measured with Sr alone, in other stacks: the most negative of five caps of unknown dose (Kirsch et al., Applied Physics Letters, 2008), whose shifts were 0.25 to 0.6 V in size (Sivasubramani et al., VLSI Symposium 2007).", "limits": "There is no silicon channel, gate metal or fixed charge, and the layer was put at the interface by hand. The potentials have no explicit long-range electrostatics. PET-MAD's energies favour large dipoles more than r²SCAN's do, so it probably exaggerates differences between layers. The slab's free faces can set its gap. The melt's height is fixed by an assumed volume for each oxide, which the added thickness mostly repeats.", "note": "This is one small glass. Its step scatters from glass to glass by 0.6 to 1.2 V, depending on the layer, so only the mean of many is a prediction. A state's shares are as the DFT code divides it among the atoms, and another division would give other shares.", "zero_of_the_shifts": "The blank only adds HfO₂ to HfO₂, which should shift nothing, yet its vacuum step lies 0.21 ± 0.05 V from that of the stack with no layer, for an unknown cause. So the zero of these shifts is unsure by about that much, and those from the blank were mostly more negative than the measured ones.", "threshold_shift_of_all_cells_V": {"mean": -0.639, "standard_error": 0.076, "cells": 128, "mean_from_the_stack_with_no_layer": -0.425}, "r2SCAN": {"vacuum_step_hafnia_less_silica_eV": -0.682, "slab_gap_eV": 3.757, "highest_filled_state_shares": {"Si": 0.0, "O": 0.93, "Hf": 0.03, "Sr": 0.03}, "lowest_empty_state_shares": {"Si": 0.01, "O": 0.41, "Hf": 0.58, "Sr": 0.0}, "threshold_shift_V": -0.762, "largest_force_left_eV_per_angstrom": 0.082, "dopants": {"Sr": {"effective_coordination_number": 5.39, "oxygen_bond_angstrom": 2.529, "share_of_its_oxygens_on_Si": 0.5, "share_of_its_oxygens_on_Hf": 0.72}}, "Si_O_Si_bridges": 44, "oxygens_on_one_Si": 8, "O_O_bonds": 0}, "structure_from_the_learned_potentials": {"cell_angstrom": [10.5, 10.5, 28.0], "elements": "Si O O O O O O Si O Si O O Si O Si Si O O O O O O O Si O Si Si Si O Si O O Si O Si O O O Si Si O O O O O O Si Si O O O O O O Si Si O O O O O Si Si O O O O Si O Si O Si Hf O O Hf O O Hf Hf Hf O O Hf O O Hf O O O O O O Hf Hf O O Hf O O O O O O O O Hf O O Hf O O Hf Hf O O Hf O O O O O O Hf O Hf O O O Hf O O O Hf Hf Hf Hf O O O O O Hf Hf O O Sr O O Sr Sr Sr", "tags": "11101010101011101001100101010110001111101001011000011100110100110100000121111222111222112121221211121112111222122122121122212111121221212121222211111111", "positions_angstrom": [[4.438, 4.115, 13.237], [2.569, 9.102, 11.77], [8.302, 3.968, 13.003], [4.388, 4.452, 6.222], [1.793, 6.593, 11.139], [7.135, 4.186, 6.155], [1.672, 1.254, 11.818], [8.097, 5.47, 6.53], [4.838, 2.979, 12.086], [2.338, 1.19, 5.966], [6.058, 1.522, 9.973], [5.652, 2.505, 7.599], [5.522, 7.542, 9.805], [6.785, 6.502, 10.071], [8.846, 4.203, 11.519], [0.326, 8.301, 8.591], [8.226, 8.395, 11.671], [5.387, 7.601, 8.2], [7.51, 8.94, 7.133], [6.65, 9.783, 13.198], [1.742, 5.752, 13.686], [2.685, 3.723, 7.934], [7.8, 0.941, 7.724], [0.997, 2.61, 11.206], [9.202, 10.196, 5.578], [4.694, 1.87, 10.85], [0.176, 9.542, 5.909], [2.257, 5.429, 12.13], [9.549, 5.746, 5.83], [2.8, 0.132, 12.294], [9.373, 5.775, 11.407], [5.148, 8.707, 5.938], [6.307, 1.23, 8.371], [0.181, 9.492, 7.523], [2.551, 7.948, 10.613], [3.852, 5.342, 12.32], [9.775, 7.98, 9.773], [3.98, 7.305, 10.234], [7.312, 5.197, 9.253], [5.132, 10.328, 6.194], [3.189, 3.699, 14.312], [1.743, 5.409, 5.994], [5.978, 4.854, 8.436], [1.764, 3.966, 11.656], [0.517, 6.892, 7.801], [3.522, 2.146, 9.742], [1.85, 4.497, 14.864], [0.481, 6.482, 6.227], [0.49, 7.967, 5.441], [2.345, 2.781, 5.509], [3.814, 0.568, 5.649], [5.902, 8.809, 10.74], [1.752, 8.577, 9.361], [9.94, 2.94, 11.557], [2.765, 4.144, 6.364], [6.256, 7.944, 6.869], [7.803, 4.051, 10.297], [6.35, 7.164, 12.901], [8.501, 5.274, 8.106], [4.229, 0.559, 11.671], [6.557, 0.323, 5.531], [7.849, 10.387, 6.462], [6.685, 8.572, 12.16], [10.43, 7.816, 12.559], [1.267, 0.123, 5.337], [0.964, 2.467, 9.597], [5.297, 0.058, 7.82], [2.272, 2.344, 8.68], [1.971, 1.234, 7.55], [5.749, 4.013, 7.045], [7.004, 6.656, 6.25], [9.518, 7.476, 11.312], [9.942, 2.278, 22.228], [4.852, 0.438, 17.971], [7.185, 0.567, 19.06], [8.098, 4.048, 17.362], [2.337, 9.584, 16.82], [3.544, 4.027, 22.655], [2.102, 7.525, 21.133], [4.693, 5.775, 22.221], [1.416, 0.343, 15.298], [10.162, 0.149, 17.805], [7.318, 9.353, 17.073], [9.94, 5.777, 22.236], [5.942, 5.776, 20.636], [5.984, 0.525, 22.602], [0.827, 2.106, 18.351], [1.733, 5.397, 16.256], [8.792, 7.528, 22.663], [1.917, 7.411, 18.966], [8.796, 0.534, 22.663], [1.923, 0.562, 19.086], [8.793, 4.026, 22.658], [4.691, 9.272, 22.226], [8.366, 7.43, 17.305], [0.692, 9.27, 20.651], [6.81, 2.368, 17.113], [9.26, 2.664, 14.328], [8.099, 7.311, 15.287], [0.735, 4.028, 22.601], [8.566, 4.125, 15.491], [4.748, 7.579, 18.335], [10.282, 7.843, 17.63], [3.22, 9.274, 20.839], [7.268, 7.538, 19.012], [0.525, 9.134, 15.057], [0.869, 5.822, 18.283], [8.471, 2.278, 20.839], [0.736, 0.527, 22.601], [7.357, 7.527, 21.129], [0.064, 1.156, 14.05], [3.544, 7.525, 22.654], [9.943, 9.276, 22.238], [5.524, 5.741, 18.591], [8.47, 9.279, 20.852], [3.216, 5.776, 20.838], [8.308, 0.78, 17.329], [0.699, 2.276, 20.646], [9.404, 5.545, 17.876], [6.992, 4.102, 19.085], [0.69, 5.78, 20.649], [3.223, 2.274, 20.844], [5.985, 4.032, 22.601], [5.513, 2.278, 18.586], [3.545, 0.523, 22.657], [5.819, 9.259, 18.55], [9.372, 2.568, 17.899], [0.463, 3.77, 14.546], [1.512, 4.018, 18.875], [7.358, 0.528, 21.135], [4.528, 4.021, 18.334], [8.469, 5.778, 20.848], [5.984, 7.522, 22.597], [6.232, 6.536, 14.764], [7.355, 4.028, 21.129], [1.148, 9.285, 18.329], [4.691, 2.275, 22.234], [6.76, 5.802, 16.964], [5.945, 2.282, 20.651], [8.284, 1.136, 15.332], [0.734, 7.528, 22.611], [5.945, 9.271, 20.644], [2.106, 4.025, 21.128], [2.107, 0.524, 21.13], [1.549, 1.946, 16.57], [2.948, 0.089, 13.927], [9.729, 6.008, 14.092], [4.93, 7.84, 15.271], [5.575, 4.697, 14.192], [2.505, 7.72, 15.292], [5.385, 10.287, 15.087], [9.157, 9.623, 13.762]]}, "structure_after_r2SCAN": {"cell_angstrom": [10.5, 10.5, 28.0], "elements": "Si O O O O O O Si O Si O O Si O Si Si O O O O O O O Si O Si Si Si O Si O O Si O Si O O O Si Si O O O O O O Si Si O O O O O O Si Si O O O O O Si Si O O O O Si O Si O Si Hf O O Hf O O Hf Hf Hf O O Hf O O Hf O O O O O O Hf Hf O O Hf O O O O O O O O Hf O O Hf O O Hf Hf O O Hf O O O O O O Hf O Hf O O O Hf O O O Hf Hf Hf Hf O O O O O Hf Hf O O Sr O O Sr Sr Sr", "tags": "11101010101011101001100101010110001111101001011000011100110100110100000121111222111222112121221211121112111222122122121122212111121221212121222211111111", "positions_angstrom": [[4.42, 4.066, 13.185], [2.531, 9.028, 11.79], [8.208, 3.99, 12.894], [4.388, 4.452, 6.222], [1.798, 6.513, 11.039], [7.135, 4.186, 6.155], [1.61, 1.174, 11.736], [8.097, 5.47, 6.53], [4.836, 2.882, 12.094], [2.338, 1.19, 5.966], [6.049, 1.493, 9.972], [5.652, 2.505, 7.599], [5.527, 7.536, 9.794], [6.774, 6.479, 10.07], [8.824, 4.18, 11.442], [0.326, 8.301, 8.591], [8.188, 8.261, 11.693], [5.387, 7.601, 8.2], [7.51, 8.94, 7.133], [6.624, 9.791, 13.096], [1.759, 5.722, 13.584], [2.685, 3.723, 7.934], [7.8, 0.941, 7.724], [0.956, 2.558, 11.172], [9.202, 10.196, 5.578], [4.674, 1.811, 10.837], [0.176, 9.542, 5.909], [2.264, 5.361, 12.044], [9.549, 5.746, 5.83], [2.741, 0.08, 12.245], [9.382, 5.73, 11.294], [5.148, 8.707, 5.938], [6.307, 1.23, 8.371], [0.181, 9.492, 7.523], [2.54, 7.904, 10.603], [3.858, 5.25, 12.206], [9.738, 8.006, 9.74], [3.996, 7.314, 10.249], [7.312, 5.19, 9.244], [5.132, 10.328, 6.194], [3.165, 3.681, 14.258], [1.743, 5.409, 5.994], [5.978, 4.854, 8.436], [1.751, 3.894, 11.612], [0.517, 6.892, 7.801], [3.513, 2.132, 9.732], [1.788, 4.455, 14.756], [0.481, 6.482, 6.227], [0.49, 7.967, 5.441], [2.345, 2.781, 5.509], [3.814, 0.568, 5.649], [5.953, 8.856, 10.62], [1.75, 8.567, 9.36], [9.9, 2.899, 11.536], [2.765, 4.144, 6.364], [6.256, 7.944, 6.869], [7.787, 3.991, 10.224], [6.13, 7.188, 12.758], [8.501, 5.274, 8.106], [4.173, 0.484, 11.611], [6.557, 0.323, 5.531], [7.849, 10.387, 6.462], [6.636, 8.567, 12.082], [10.453, 7.773, 12.474], [1.267, 0.123, 5.337], [0.936, 2.46, 9.559], [5.297, 0.058, 7.82], [2.272, 2.344, 8.68], [1.971, 1.234, 7.55], [5.749, 4.013, 7.045], [7.004, 6.656, 6.25], [9.509, 7.427, 11.259], [9.74, 2.31, 22.021], [4.731, 0.462, 17.723], [7.025, 0.606, 18.849], [7.956, 4.058, 17.172], [2.239, 9.599, 16.7], [3.342, 4.059, 22.448], [1.9, 7.558, 20.926], [4.49, 5.808, 22.014], [1.316, 0.343, 15.219], [10.063, 0.177, 17.448], [7.194, 9.373, 16.876], [9.738, 5.81, 22.029], [5.74, 5.808, 20.429], [5.782, 0.557, 22.395], [0.672, 2.165, 18.153], [1.565, 5.394, 16.111], [8.59, 7.561, 22.456], [1.751, 7.446, 18.778], [8.594, 0.566, 22.456], [1.724, 0.602, 18.885], [8.591, 4.058, 22.451], [4.489, 9.305, 22.019], [8.216, 7.437, 17.127], [0.49, 9.303, 20.444], [6.676, 2.396, 16.885], [9.195, 2.659, 14.16], [8.005, 7.313, 15.097], [0.533, 4.061, 22.394], [8.612, 4.126, 15.362], [4.598, 7.596, 18.129], [10.115, 7.862, 17.467], [3.018, 9.306, 20.632], [7.092, 7.566, 18.81], [0.476, 9.113, 14.917], [0.686, 5.86, 18.134], [8.269, 2.311, 20.632], [0.534, 0.56, 22.394], [7.155, 7.56, 20.922], [-0.014, 1.128, 13.937], [3.342, 7.558, 22.446], [9.741, 9.309, 22.031], [5.369, 5.758, 18.384], [8.268, 9.312, 20.645], [3.014, 5.808, 20.63], [8.171, 0.804, 17.123], [0.496, 2.309, 20.438], [9.232, 5.57, 17.725], [6.813, 4.12, 18.878], [0.488, 5.813, 20.442], [3.021, 2.307, 20.637], [5.783, 4.065, 22.394], [5.377, 2.309, 18.361], [3.342, 0.556, 22.45], [5.665, 9.272, 18.337], [9.203, 2.572, 17.76], [0.429, 3.743, 14.314], [1.352, 4.054, 18.699], [7.156, 0.561, 20.928], [4.382, 4.046, 18.083], [8.267, 5.811, 20.641], [5.782, 7.554, 22.39], [6.133, 6.558, 14.631], [7.153, 4.061, 20.922], [0.985, 9.311, 18.15], [4.489, 2.308, 22.026], [6.637, 5.812, 16.76], [5.743, 2.314, 20.444], [8.155, 1.162, 15.136], [0.532, 7.56, 22.404], [5.743, 9.304, 20.437], [1.904, 4.058, 20.921], [1.905, 0.557, 20.923], [1.436, 2.05, 16.384], [2.879, 0.094, 13.873], [9.737, 6.01, 14.049], [4.854, 7.864, 15.174], [5.554, 4.672, 14.124], [2.442, 7.735, 15.143], [5.322, 10.336, 14.955], [9.099, 9.606, 13.671]]}, "run_times": ["melt and quench of 2 cells with the learned potential PET-MAD, 64 runs (152 atoms): 2,214 to 6,472 s each on 4 vCPUs (AMD EPYC, Intel Xeon).", "r²SCAN relaxation, 128 runs (152 atoms): 79 to 532 s each on 16 vCPUs (AMD EPYC, Intel Xeon).", "HSE06 single point, 4 runs (152 atoms): 392 to 471 s each on 16 vCPUs (AMD EPYC)."]}